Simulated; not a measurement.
{"formula": "TiNi9Si2", "space_group": "P4/mmm", "property": "electric field gradients and quadrupole couplings", "method": {"name": "r²SCAN", "program": "our DFT code", "known_error": "In our tests on 74 crystals, 83 quadrupole couplings of various elements lay typically 10% from the measured ones, and within 25% four times in five, though small ones can be far off."}, "notes": ["The gradients are for atoms at rest. Vzz is the tensor's principal value of largest size. A coupling is the size of eQVzz/h, for the isotope's tabulated quadrupole moment Q (Stone, IAEA, INDC(NDS)-0833, 2021). A site's number counts its element's sites in the structure's order.", "The gradient at Ni1, Ni2, Ni3 and Ni4 is less sure than the known error says. In our repeats of gradients over 0.3 × 10²¹ V/m² that passed our other checks, our DFT code's and VASP's sizes differed by over a quarter at 17 of 48 sites of Ni and 12 of 44 of Ir, against 4% of all others."], "caution": "Some of these results are doubtful; see the notes after them.", "values": {"sites": {"Ti": {"Vzz_1e21_V_per_m2": 1.06, "asymmetry": 0.0, "Vzz_axis": "along c", "isotope": "49Ti", "quadrupole_coupling_size_MHz": 6.33, "highest_NQR_line_MHz": 1.36}, "Ni1": {"Vzz_1e21_V_per_m2": -4.27, "asymmetry": 0.0, "isotope": "61Ni", "quadrupole_coupling_size_MHz": 16.7, "highest_NQR_line_MHz": 8.37}, "Ni2": {"Vzz_1e21_V_per_m2": -5.39, "asymmetry": 0.04, "isotope": "61Ni", "quadrupole_coupling_size_MHz": 21.1, "highest_NQR_line_MHz": 10.6}, "Ni3": {"Vzz_1e21_V_per_m2": -5.02, "asymmetry": 0.0, "isotope": "61Ni", "quadrupole_coupling_size_MHz": 19.7, "highest_NQR_line_MHz": 9.83}, "Ni4": {"Vzz_1e21_V_per_m2": -4.12, "asymmetry": 0.08, "isotope": "61Ni", "quadrupole_coupling_size_MHz": 16.1, "highest_NQR_line_MHz": 8.07}, "Si": {"Vzz_1e21_V_per_m2": 0.05, "asymmetry": 0.0}}}, "structure": {"cell": {"a": 3.511, "c": 10.436}, "sites": [["Ti", "1a", 0, 0, 0], ["Ni", "1c", 0.5, 0.5, 0], ["Ni", "2e", 0, 0.5, 0.5], ["Ni", "2h", 0.5, 0.5, 0.3376], ["Ni", "4i", 0, 0.5, 0.1739], ["Si", "2g", 0, 0, 0.336]], "relaxed_in": "r²SCAN", "starting_structure": "a calculated one from the Alexandria database"}, "ground_state": {"method": "r²SCAN", "program": "our DFT code", "energy_above_hull_meV_per_atom": 6, "magnetic_order": "none"}, "notes_on_the_results": {"notes": ["At Ni1, Ni2, Ni3, Ni4 and Si, a coarser mesh of k-points may change the gradient by up to a quarter, or by 0.04 × 10²¹ V/m² where it is small."]}, "run_times": {"this_property": ["Our DFT code, r²SCAN single point with electric field gradients (12 atoms, 1,452 k-points): 22 s on 16 vCPUs (AMD EPYC).", "Our DFT code, r²SCAN single point with electric field gradients (12 atoms, 726 k-points): 45 s on 4 vCPUs (AMD EPYC).", "Together these used 8.9 vCPU-minutes."]}}